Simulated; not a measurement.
{"step": "SiHCl3* → SiHCl2* + Cl*", "covered_by": "CH3*, 12 in the cell, or 7.8 a nm²", "face": "NbSi₂(10-12)", "about": "Part of a network of reactions for the thermal atomic layer deposition of NbSi2 on itself. The slab was cut from the crystal at rev-vdW-DF2's lattice (a = 4.810, c = 6.607 Å), and is 7.6 Å thick, with its lowest 52% of atoms held and Si outermost. In rev-vdW-DF2 it had the lowest surface energy, by only 1 to 3%, of 24 endings of 6 low-index faces that aren't polar, each in its smallest cell, at chemical potentials midway between those of the film's equilibria with its two neighbouring solids. In rev-vdW-DF2's tests of this slab with Cl, CO and an adatom, a finer k-mesh than the energies' moved an energy of adsorption by up to 0.006 eV (0.5%), a wider cell (where the site was the same) by 0.01 eV (1.0%), and more held layers by 0.03 eV (2.5%), where the percentages are of those energies' mean size.", "method": "Plane-wave PAW DFT in our DFT code. rev-vdW-DF2 made the structures and vibrations, from starts that learned potentials proposed, and r²SCAN+rVV10, optB88-vdW and RPBE are single points on those structures. optB88-vdW is close kin to rev-vdW-DF2, so their agreement shows little. RPBE has no dispersion, so it binds large fragments too weakly, to the slab and to each other. A star marks what is adsorbed. Energies are electronic, with no zero-point energy unless they say so. PET-MAD ran with D3 dispersion. The slab is Nb27Si60, with its lowest 45 atoms held, in a cell of 1.53 nm² by 27.5 Å, with a dipole correction. Its k-mesh is 2×2 shifted for structures and 3×3 shifted for energies, which are extrapolated from a Gaussian smearing of 0.2 eV. Each energy had a search for lower electronic states. rev-vdW-DF2's also tested for a magnet, and the other methods have spin only where it found one. In a bond or a structure the slab's atoms are marked (s) and the layer's (l), and z is from the slab's highest atom under the layer alone. Atoms count as bonded within 1.22 times the sum of their covalent radii plus 0.1 Å, and hollows of different stacking aren't told apart. Wavenumbers are with the slab held still, so by the reduced mass the stretch of a bond to one of its atoms is too low, by up to about half where that atom is much the lighter. The layer is held still too, so the stretch of a heavy atom's bond to one of its light atoms can be several times too low. The layer's copies are spectators, and whatever the equation names is added to them. Every structure has that same count, which stay whole on the slab but are arranged anew, and its energy is taken against the layer alone, as its own search arranged it, which needn't be the lowest way. What is added can squeeze the spectators into the rest of a small cell, which can cost more than on a wide face at this coverage. Only a metal atom that is added, bare or in a complex, may bond to spectators, and not if one of its ligands is their like. Any other bond to one counts as another species, and so as another step. Whether such a layer would form, or last at a process's temperature, isn't tested here. Each reactant and product is at its lowest found, in a cell of its own with the whole layer. But SiHCl3* was sought by landing the free molecule, so a lower form may lie behind a barrier. A path may pass through such a form, and the values still count from the given one.", "the_layer_alone_in_rev-vdW-DF2": {"copies_by_their_bonds": {"C to 1 Si": 6, "C to 1 Nb and 1 Si; H to 1 Nb": 5, "C to 1 Nb": 1}, "it_rebuilds_the_face": "It moves atoms of the slab by up to about 1.5 Å."}, "search": "The learned potential PET-MAD began 18 scans and 40 guesses with the bonds half made, tried tops in 64 further arrangements of the spectators, and refined the lowest. DFT tried 3 of its lowest paths, and a lower one may exist. Moves between sites, of the spectators too, are taken to be faster than the step.", "known_errors": ["Against 15 barriers of small molecules on Ru, Rh, Ir and NiAl, derived from measurements (three are those of functionals that match molecular beams, one of them RPBE), the mean absolute error was 0.41 eV (46% of the mean size) in rev-vdW-DF2, 0.50 (55%) in r²SCAN+rVV10, 0.35 (39%) in optB88-vdW and 0.16 (18%) in RPBE. On average rev-vdW-DF2 put the 7 from the gas 0.56 eV (77%) too low, the 5 splittings on the surface 0.29 eV (31%) too low and the 3 recombinations 0.28 eV (22%) too high. In rev-vdW-DF2, 29 differences between them of over 0.2 eV (0.87 on average) were 58% off, and 86% had the right sign. So rev-vdW-DF2 missed our pass mark (0.2 eV and 25%, with differences under 50% off and 85% right in sign). RPBE met it. Trends between faces are barely tested. No measured case had a halogen, a precursor or a large ligand, or was on Mo or a silicide.", "That check is of clean faces. Among spectators only two values were checked, water's binding among O on Ru and CO's barrier to burning among O on Rh (with 0.44 of a layer, against the measured 0.5), and the mean absolute error was 0.18 eV (20% of the mean size) in rev-vdW-DF2, 0.33 (37%) in r²SCAN+rVV10, 0.18 (21%) in optB88-vdW and 0.27 (30%) in RPBE. These are too few for a pass.", "A lower arrangement may exist. A fragment that is no step's reactant has seldom had such a start.", "Of 161 random states and tops on covered faces, a search twice as long from another seed found one lower by over 0.1 eV for 29 (18%), by 1.12 eV at most, and only a higher one for 25. It found one for 1 of the 2 that had none.", "In 14 random cases with no spin in the narrower cells, VASP's r²SCAN+rVV10 gave the saddles' heights over their two ends within 0.008 eV of this program's on average (1.0% of their mean size), and 0.04 eV at worst."], "outcome": "The top is a saddle that was converged on DFT's forces, with a negative curvature along its mode. DFT relaxations from its two sides gave the structures before and after it. Those could stop at 0.05 eV/Å, so either may be a shelf and no true minimum.", "top_above_the_reactants_eV": {"covered": {"r²SCAN+rVV10": 2.73, "optB88-vdW": 2.6, "RPBE": 2.95}}, "top_above_the_free_molecule_eV": {"covered": {"r²SCAN+rVV10": 2.4, "optB88-vdW": 2.09, "RPBE": 3.15, "signs": "agree"}}, "top_above_the_products_eV": {"covered": {"r²SCAN+rVV10": 2.81, "optB88-vdW": 2.79, "RPBE": 2.23}}, "reaction_energy_eV": {"covered": {"rev-vdW-DF2": -0.29, "r²SCAN+rVV10": -0.08, "optB88-vdW": -0.19, "RPBE": 0.71, "range": "1.00 eV, 315% of their mean size (0.21 eV without RPBE)", "signs": "differ, but only by RPBE's"}, "clean": {"rev-vdW-DF2": -1.12, "r²SCAN+rVV10": -1.18, "optB88-vdW": -0.98, "RPBE": -0.65}}, "rates": {"about": "By transition-state theory, at kT/h over the highest in free energy of the top and the two sides, with no tunnelling, diffusion or count of equivalent paths. Where two fragments meet, a constant is per site, and is to be multiplied by both coverages. The adsorbate's atoms vibrate harmonically on a rigid slab, with imaginary modes and those under 50 cm⁻¹ raised to that, which understates the entropy of what is loosely bound. They leave out the layer's own vibrations and the entropy of its arrangements.", "°C": [200, 300, 400], "forward": {"rev-vdW-DF2_zero_point_change_to_the_top_eV": -0.06, "rev-vdW-DF2_prefactor_over_the_top_at_300_°C_per_s": "3.5e+12", "log10_rate_constant_per_s": {"rev-vdW-DF2": [-13.1, -8.6, -5.4], "r²SCAN+rVV10": [-15.9, -10.9, -7.4], "optB88-vdW": [-14.5, -9.7, -6.4], "RPBE": [-18.2, -12.8, -9.0], "range": [5.1, 4.2, 3.6], "range_without_RPBE": [2.8, 2.3, 2.0]}}, "backward": {"rev-vdW-DF2_zero_point_change_to_the_top_eV": -0.03, "rev-vdW-DF2_prefactor_over_the_top_at_300_°C_per_s": "5.6e+13", "log10_rate_constant_per_s": {"rev-vdW-DF2": [-15.3, -10.2, -6.6], "r²SCAN+rVV10": [-15.9, -10.7, -7.0], "optB88-vdW": [-15.7, -10.5, -6.9], "RPBE": [-9.7, -5.6, -2.7], "range": [6.2, 5.1, 4.3], "range_without_RPBE": [0.6, 0.5, 0.4]}}, "from_the_gas": {"about": "Of an ideal gas that is trapped at every collision, and then either leaves or takes this step, on 15 sites a nm². It assumes a free way to where the path begins, which may be a ready hole in the layer, so the real chance may be orders of magnitude lower.", "collisions_per_site_and_s_at_10_Pa": [6900.0, 6300.0, 5800.0], "log10_chance_per_collision_if_the_way_in_is_free": {"rev-vdW-DF2": [-26.2, -22.1, -19.2], "r²SCAN+rVV10": [-29.0, -24.4, -21.2], "optB88-vdW": [-25.7, -21.7, -18.8], "RPBE": [-37.0, -31.0, -26.7], "range": [11.3, 9.3, 7.9], "range_without_RPBE": [3.3, 2.7, 2.4]}}}, "in_rev-vdW-DF2": {"apart": {"SiHCl3*": "it lies clear of the slab", "Cl*": "Cl to 2 Nb", "SiHCl2*": "Si to 1 Nb"}, "along_the_path": {"before": {"eV_against_the_top_on_the_structures_mesh": -1.95, "parting_Si2–Cl5_Å": 2.05, "bonded": "it lies clear of the slab"}, "top": {"eV_against_the_top_on_the_structures_mesh": 0.0, "parting_Si2–Cl5_Å": 3.05, "bonded": "Cl to 1 Si"}, "after": {"eV_against_the_top_on_the_structures_mesh": -0.05, "parting_Si2–Cl5_Å": 3.8, "bonded": "Cl to 1 Si"}}, "at_the_top": {"bonds_to_the_slab_Å": {"Cl5–Si(s)": [2.35]}, "own_bonds_Å": {"Si2–H3": 1.52, "Si2–Cl4": 2.13}, "bader_charge_e": -0.92, "bader_charges_e": {"Cl1": -0.73, "Si2": 1.82, "H3": -0.61, "Cl4": -0.73, "Cl5": -0.66}, "work_function_eV": {"the_layer_alone": 3.68, "with_it": 4.79}, "moment_of_the_cell_μB": 0.61, "wavenumbers_cm-1": "36i 21 24 52 68 83 123 138 160 202 404 460 699 790 1957", "to_the_nearest_spectators_Å": ["Cl5–H(l) 2.33", "Cl5–H(l) 2.39", "Cl5–H(l) 2.51"]}}, "notes": ["The clean face's top is no saddle.", "The top's structure and vibrations were found without spin. Its single point has spin, which lowers it by 0.03 eV in rev-vdW-DF2.", "In RPBE the reactant lies above the free molecule at this structure, so barriers and rates from that state mean little there."], "doubts": ["Some of these results are doubtful; see the notes after them."], "notes_on_the_results": {"doubts": ["SiHCl3*, with the layer, moves an atom of the slab by about 1.44 Å, so it doesn't simply lie on the face as that was cut.", "In rev-vdW-DF2 3 of 5 starts of SiHCl3* on the clean face didn't stay as they were. The lowest of those became SiCl3* + H*, 0.62 eV below the given state, which may be short-lived.", "Cl*, with the layer, moves an atom of the slab by about 1.38 Å, so it doesn't simply lie on the face as that was cut.", "SiHCl2*, with the layer, moves an atom of the slab by about 2.07 Å, so it doesn't simply lie on the face as that was cut.", "The top, with the layer, moves an atom of the slab by about 1.46 Å, so it doesn't simply lie on the face as that was cut.", "In rev-vdW-DF2 the minimum just after the top is shallow, and lies about 2.71 eV above the products' own states. The way on from there wasn't followed, so the barrier may be too low.", "Past the top one product has yet to bond to the surface. DFT didn't follow the rest of the way, so the barrier may be too low."]}, "run_times": ["a search for a fragment's layers with the learned potential PET-MAD (167 atoms): 6,294 s on 16 vCPUs (AMD EPYC).", "anneals by molecular dynamics, and relaxations with a learned potential, and not DFT (135 atoms): 96 s on one shared H100.", "relaxations with a learned potential, and not DFT (135 atoms): 2 s on one shared H100.", "rev-vdW-DF2 relaxation of a slab in our DFT code, 5 runs (135 atoms): 147 to 615 s each on 16 vCPUs (AMD EPYC, Intel Xeon).", "rev-vdW-DF2 single point on a slab in our DFT code, with a search for lower electronic states, 4 runs (135 to 140 atoms): 36 to 756 s each on 16 vCPUs (AMD EPYC, Intel Xeon).", "a search for a fragment's poses with the learned potential PET-MAD (92 atoms): 611 s on 16 vCPUs (AMD EPYC).", "a search for a step's saddles with the learned potential PET-MAD, 2 runs (92 to 140 atoms): 2,884 to 4,205 s each on 16 vCPUs (AMD EPYC, Intel Xeon).", "a search for a fragment's poses among spectators with the learned potential PET-MAD (140 atoms): 1,078 s on 16 vCPUs (AMD EPYC).", "rev-vdW-DF2 search for a saddle and its ends in our DFT code, with the learned potential PET-MAD choosing the steps (140 atoms): 1,976 s on 16 vCPUs (Intel Xeon).", "r²SCAN+rVV10 single point on a slab in our DFT code, with a search for lower electronic states (135 atoms): 201 s on 16 vCPUs (AMD EPYC).", "optB88-vdW single point on a slab in our DFT code, with a search for lower electronic states (135 atoms): 77 s on 16 vCPUs (AMD EPYC).", "RPBE single point on a slab in our DFT code, with a search for lower electronic states (135 atoms): 43 s on 16 vCPUs (AMD EPYC).", "r²SCAN+rVV10 single point on a slab in our DFT code, with a search for lower electronic states (140 atoms): 299 s on 32 vCPUs (Intel Xeon).", "optB88-vdW single point on a slab in our DFT code, with a search for lower electronic states (140 atoms): 227 s on 32 vCPUs (AMD EPYC).", "RPBE single point on a slab in our DFT code, with a search for lower electronic states (140 atoms): 141 s on 32 vCPUs (Intel Xeon).", "rev-vdW-DF2 force constants of an adsorbate by finite differences in our DFT code (140 atoms): 793 s on 16 vCPUs (Intel Xeon)."]}